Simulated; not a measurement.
{"material": "amorphous SiO₂/largely crystalline HfO₂ with an oxide layer of 50% Sm and 50% Te", "family": "dipole layers between amorphous silica and largely crystalline hafnia", "design": {"dopant": "Sm", "codopant": "Te", "share": 50}, "added_cations_1e14_per_cm2": {"Sm": 3.63, "Te": 3.63}, "method": "Learned potentials made this structure. NEP89 quenched the two films, and PET-MAD relaxed them, and then, with every mass set to 25 u, melted the middle of the stack at 5000 K, held it at 3200 K for 4.5 ps, cooled it to 1400 K in 9 ps and then to 100 K, and relaxed it. r²SCAN in our DFT code at 500 eV (PAW, Γ point, dipole correction) then relaxed it for up to 12 steps, towards 0.12 eV/Å. Atoms tagged 0 stayed where the potentials put them, and those tagged 2 moved as one body. The undoped stacks' and crystalline oxides' values were calculated beforehand in our DFT code, with the same PAW files. A threshold shift is the vacuum step of a blank, which is the same stack with a layer of HfO₂, less this stack's. The learned potential is poor for open 4f shells, so it melted Y in place of Sm, and only the DFT relaxation tells the two apart. There Sm is trivalent, with its 4f electrons held in the core, so their levels are left out of the gap.", "check_against_measurements": "This method missed its check: for six elements, differences between mean shifts were 0.32 V off, where 0.25 was allowed and predicting no change gives 0.44. That supports a large change's direction, and not its size. The other quantities are unchecked. No measured shift was compared for Sm. No measured shift was compared for Te.", "limits": "There is no silicon channel, gate metal or fixed charge, and the layer was put at the interface by hand. The potentials have no explicit long-range electrostatics. PET-MAD's energies favour large dipoles more than r²SCAN's do, so it probably exaggerates differences between layers. The slab's free faces can set its gap. The melt's height is fixed by an assumed volume for each oxide, which the added thickness mostly repeats.", "note": "This is one small glass. Its step scatters from glass to glass by 0.6 to 1.2 V, depending on the layer, so only the mean of many is a prediction. A state's shares are as our DFT code divides it among the atoms, and another division would give other shares.", "caution": "Some of these results are doubtful; see the notes after them.", "zero_of_the_shifts": "The blank only adds HfO₂ to HfO₂, which should shift nothing, yet its vacuum step lies 0.26 ± 0.05 V from that of the stack with no layer, for an unknown cause. So the zero of these shifts is unsure by about that much, and those from the blank were mostly more negative than the measured ones.", "threshold_shift_of_all_cells_V": {"mean": -0.492, "standard_error": 0.078, "cells": 128, "mean_from_the_stack_with_no_layer": -0.228}, "r2SCAN": {"vacuum_step_hafnia_less_silica_eV": -0.852, "slab_gap_eV": 4.106, "highest_filled_state_shares": {"Si": 0.0, "O": 0.95, "Hf": 0.05, "Te": 0.0, "Sm": 0.0}, "lowest_empty_state_shares": {"Si": 0.01, "O": 0.46, "Hf": 0.03, "Te": 0.45, "Sm": 0.05}, "threshold_shift_V": -1.24, "largest_force_left_eV_per_angstrom": 0.143, "dopants": {"Sm": {"effective_coordination_number": 6.2, "oxygen_bond_angstrom": 2.373, "share_of_its_oxygens_on_Si": 0.13, "share_of_its_oxygens_on_Hf": 0.61}, "Te": {"effective_coordination_number": 2.98, "oxygen_bond_angstrom": 1.882, "share_of_its_oxygens_on_Si": 0.08, "share_of_its_oxygens_on_Hf": 0.42}}, "Si_O_Si_bridges": 46, "oxygens_on_one_Si": 4, "O_O_bonds": 0}, "structure_from_the_learned_potentials": {"cell_angstrom": [10.5, 10.5, 30.0], "elements": "Si O Si Si Si O O O O Si O O Si O O O O O Si O O Si O O Si Si O Si O Si O O O O Si O O Si O Si O O O Si Si O Si Si Si O Si O O O Si O O O O O O O O Si O O O O O Si O O O Hf Hf Hf Hf Hf Hf O Hf O Hf O O O O O Hf Hf O O O O Hf O O O Hf O O O O O Hf O O O O Hf Hf Hf Hf O O O O O O O O Hf O Hf O O O Hf O O O O Hf O O O O Hf O Hf O O Hf O Te O O O Sm O O Te O O O O Sm Sm O O O O O Te Sm Te", "tags": "1111011000111011111000110010011000100100011110010011110001100100001101111212212111112121222112222111121212112122121122111121122111221122222212221111111111111111111111", "positions_angstrom": [[8.851, 8.675, 12.02], [8.789, 10.264, 12.131], [6.056, 7.603, 11.922], [2.148, 6.968, 9.574], [8.864, 7.868, 6.561], [10.012, 2.066, 12.5], [1.149, 5.713, 9.816], [5.533, 2.681, 6.899], [7.373, 4.471, 6.259], [2.384, 2.802, 9.114], [2.229, 9.196, 12.895], [9.434, 4.228, 10.482], [4.805, 4.866, 12.078], [10.433, 10.126, 8.79], [3.617, 9.817, 10.421], [8.898, 1.295, 10.018], [8.913, 8.175, 10.474], [3.302, 1.779, 9.913], [7.772, 7.467, 9.577], [9.747, 3.645, 5.61], [7.304, 3.575, 8.703], [9.928, 2.061, 5.99], [5.796, 6.096, 12.515], [10.176, 8.074, 12.707], [4.35, 5.27, 9.019], [6.373, 3.944, 7.409], [2.357, 7.632, 11.022], [0.784, 9.171, 7.778], [3.167, 4.187, 8.9], [1.821, 5.139, 13.433], [3.34, 5.007, 12.781], [6.188, 0.344, 5.88], [8.029, 0.079, 7.725], [1.421, 7.861, 8.463], [0.53, 4.47, 10.67], [2.064, 2.247, 7.651], [4.922, 0.519, 8.233], [5.935, 1.912, 12.234], [10.311, 8.581, 6.64], [8.949, 4.845, 6.392], [3.718, 6.763, 9.098], [0.794, 4.77, 12.223], [7.436, 8.097, 12.661], [8.492, 4.564, 9.232], [4.394, 0.617, 9.811], [1.906, 10.106, 7.094], [2.13, 1.106, 6.518], [8.893, 1.323, 11.658], [5.07, 1.144, 6.732], [5.334, 5.141, 7.75], [3.246, 8.822, 11.663], [4.692, 8.402, 12.298], [5.511, 1.054, 10.912], [7.709, 5.877, 9.707], [7.746, 10.481, 6.12], [3.649, 1.097, 5.934], [9.071, 6.394, 5.886], [4.955, 4.942, 10.47], [5.314, 3.386, 12.449], [9.815, 1.931, 7.619], [0.899, 1.515, 5.519], [9.104, 6.733, 17.126], [9.45, 4.824, 7.948], [9.256, 0.728, 8.558], [8.181, 7.773, 8.046], [7.981, 8.925, 5.68], [1.653, 6.726, 13.844], [7.518, 2.084, 12.113], [8.751, 1.072, 5.402], [1.038, 8.249, 13.6], [6.344, 7.852, 10.311], [1.139, 3.1, 10.071], [2.804, 0.374, 16.412], [7.196, 9.182, 24.168], [5.442, 7.655, 19.254], [8.946, 6.598, 23.069], [5.443, 1.347, 23.067], [3.757, 4.919, 20.498], [5.443, 6.596, 23.07], [7.25, 8.717, 18.871], [7.15, 4.934, 20.444], [0.433, 0.889, 18.672], [8.844, 2.513, 18.841], [0.298, 3.469, 18.988], [1.942, 10.477, 24.538], [7.809, 1.81, 15.014], [0.198, 5.19, 22.59], [2.062, 3.771, 20.638], [0.195, 9.185, 24.169], [1.943, 6.597, 23.074], [0.191, 10.439, 22.585], [3.966, 3.603, 18.824], [1.908, 1.088, 20.884], [3.692, 10.434, 22.583], [0.194, 3.933, 24.171], [7.195, 2.46, 22.779], [1.942, 2.783, 24.594], [6.959, 6.19, 18.88], [8.9, 7.537, 19.115], [3.766, 1.076, 19.042], [8.872, 3.83, 20.438], [8.945, 8.034, 24.596], [0.417, 6.08, 18.87], [5.443, 10.475, 24.54], [7.303, 10.191, 20.416], [0.195, 7.715, 22.779], [9.291, 3.177, 17.011], [5.318, 2.666, 16.288], [8.942, 10.476, 24.544], [3.683, 10.161, 20.489], [8.945, 1.347, 23.069], [3.694, 9.183, 24.167], [0.18, 10.241, 20.383], [1.944, 8.037, 24.598], [7.196, 1.08, 18.887], [6.955, 3.595, 18.723], [7.196, 10.433, 22.583], [3.693, 7.709, 22.782], [3.689, 8.763, 19.017], [5.512, 9.118, 20.688], [5.487, 3.759, 20.823], [5.472, 2.266, 19.377], [0.194, 2.467, 22.776], [2.058, 2.326, 19.161], [8.946, 6.332, 20.792], [7.195, 7.71, 22.78], [8.941, 5.225, 24.541], [2.003, 7.554, 19.259], [9.02, 1.088, 20.788], [1.87, 9.052, 20.662], [5.444, 2.783, 24.593], [3.69, 5.182, 22.587], [0.248, 4.869, 20.485], [5.435, 6.357, 20.943], [7.192, 5.184, 22.585], [3.693, 2.46, 22.78], [5.442, 5.224, 24.543], [3.693, 3.932, 24.171], [8.946, 2.784, 24.596], [1.941, 1.349, 23.065], [2.144, 7.793, 17.108], [5.444, 8.034, 24.594], [7.194, 3.931, 24.169], [1.944, 5.226, 24.55], [2.4, 2.004, 15.518], [0.606, 8.886, 14.986], [1.378, 4.138, 14.651], [5.5, 1.07, 20.973], [0.903, 9.892, 16.807], [3.745, 6.233, 18.98], [0.594, 1.41, 15.366], [3.653, 7.421, 15.989], [5.458, 1.12, 13.611], [5.202, 7.42, 17.104], [6.846, 5.328, 15.782], [1.991, 2.993, 17.099], [0.337, 4.684, 16.987], [9.649, 2.856, 14.473], [0.171, 8.706, 18.715], [3.563, 5.558, 16.046], [9.509, 5.137, 14.998], [1.955, 6.306, 20.937], [9.009, 9.033, 20.606], [8.259, 6.47, 15.437], [5.353, 4.842, 17.238], [6.136, 1.194, 15.448]]}, "structure_after_r2SCAN": {"cell_angstrom": [10.5, 10.5, 30.0], "elements": "Si O Si Si Si O O O O Si O O Si O O O O O Si O O Si O O Si Si O Si O Si O O O O Si O O Si O Si O O O Si Si O Si Si Si O Si O O O Si O O O O O O O O Si O O O O O Si O O O Hf Hf Hf Hf Hf Hf O Hf O Hf O O O O O Hf Hf O O O O Hf O O O Hf O O O O O Hf O O O O Hf Hf Hf Hf O O O O O O O O Hf O Hf O O O Hf O O O O Hf O O O O Hf O Hf O O Hf O Te O O O Sm O O Te O O O O Sm Sm O O O O O Te Sm Te", "tags": "1111011000111011111000110010011000100100011110010011110001100100001101111212212111112121222112222111121212112122121122111121122111221122222212221111111111111111111111", "positions_angstrom": [[8.934, 8.736, 11.982], [8.762, 10.314, 12.081], [6.166, 7.639, 11.893], [2.164, 7.004, 9.588], [8.864, 7.868, 6.561], [10.247, 1.994, 12.294], [1.183, 5.747, 9.875], [5.533, 2.681, 6.899], [7.373, 4.471, 6.259], [2.384, 2.802, 9.114], [2.367, 9.333, 12.855], [9.453, 4.261, 10.487], [4.98, 4.891, 11.949], [10.433, 10.126, 8.79], [3.761, 9.866, 10.419], [8.872, 1.317, 9.978], [8.99, 8.176, 10.457], [3.34, 1.813, 9.922], [7.828, 7.478, 9.577], [9.747, 3.645, 5.61], [7.304, 3.575, 8.703], [9.928, 2.061, 5.99], [5.949, 6.111, 12.419], [10.304, 8.205, 12.646], [4.35, 5.27, 9.019], [6.373, 3.944, 7.409], [2.402, 7.747, 10.988], [0.784, 9.171, 7.778], [3.167, 4.187, 8.9], [2.053, 5.276, 13.21], [3.452, 5.163, 12.381], [6.188, 0.344, 5.88], [8.029, 0.079, 7.725], [1.421, 7.861, 8.463], [0.55, 4.47, 10.662], [2.064, 2.247, 7.651], [4.922, 0.519, 8.233], [6.127, 1.994, 12.247], [10.311, 8.581, 6.64], [8.949, 4.845, 6.392], [3.718, 6.763, 9.098], [0.867, 4.708, 12.226], [7.541, 8.123, 12.647], [8.493, 4.565, 9.236], [4.48, 0.694, 9.829], [1.906, 10.106, 7.094], [2.13, 1.106, 6.518], [8.991, 1.358, 11.604], [5.07, 1.144, 6.732], [5.334, 5.141, 7.75], [3.357, 8.88, 11.634], [4.78, 8.398, 12.28], [5.593, 1.157, 10.939], [7.739, 5.892, 9.715], [7.746, 10.481, 6.12], [3.649, 1.097, 5.934], [9.071, 6.394, 5.886], [5.144, 4.888, 10.353], [5.41, 3.432, 12.474], [9.815, 1.931, 7.619], [0.899, 1.515, 5.519], [9.954, 6.756, 16.882], [9.45, 4.824, 7.948], [9.256, 0.728, 8.558], [8.181, 7.773, 8.046], [7.981, 8.925, 5.68], [1.878, 6.843, 13.614], [7.69, 2.243, 12.047], [8.751, 1.072, 5.402], [1.194, 8.34, 13.509], [6.416, 7.917, 10.292], [1.124, 3.106, 10.033], [3.772, 0.543, 15.815], [8.212, 9.417, 23.756], [6.436, 7.849, 18.85], [9.962, 6.833, 22.657], [6.46, 1.581, 22.654], [4.729, 5.123, 20.115], [6.46, 6.83, 22.658], [8.267, 8.848, 18.489], [8.109, 5.117, 20.03], [1.405, 1.088, 18.307], [9.822, 2.667, 18.536], [1.273, 3.67, 18.608], [2.959, 10.712, 24.125], [8.431, 1.659, 14.855], [1.215, 5.424, 22.178], [3.024, 3.992, 20.28], [1.211, 9.42, 23.757], [2.96, 6.831, 22.661], [1.208, 10.674, 22.173], [4.852, 3.765, 18.486], [2.918, 1.307, 20.486], [4.709, 10.669, 22.17], [1.211, 4.167, 23.759], [8.212, 2.694, 22.367], [2.958, 3.018, 24.182], [7.747, 6.276, 18.419], [9.969, 7.76, 18.76], [4.722, 1.23, 18.605], [9.876, 4.057, 20.081], [9.962, 8.268, 24.184], [1.418, 6.322, 18.516], [6.46, 10.71, 24.127], [8.286, 10.378, 20.016], [1.212, 7.95, 22.366], [10.214, 3.256, 16.656], [6.233, 2.602, 16.39], [9.959, 10.71, 24.131], [4.694, 10.369, 20.083], [9.962, 1.582, 22.656], [4.711, 9.417, 23.755], [1.188, 10.451, 20.014], [2.961, 8.271, 24.185], [8.191, 1.202, 18.456], [8.002, 3.727, 18.396], [8.213, 10.667, 22.171], [4.71, 7.943, 22.369], [4.693, 8.95, 18.618], [6.518, 9.318, 20.28], [6.453, 3.965, 20.371], [6.448, 2.437, 18.884], [1.21, 2.702, 22.364], [3.046, 2.543, 18.787], [9.912, 6.552, 20.379], [8.212, 7.944, 22.368], [9.958, 5.46, 24.128], [3.009, 7.772, 18.87], [10.017, 1.321, 20.376], [2.882, 9.268, 20.265], [6.461, 3.018, 24.181], [4.707, 5.417, 22.175], [1.234, 5.071, 20.099], [6.416, 6.584, 20.546], [8.208, 5.418, 22.173], [4.71, 2.694, 22.367], [6.459, 5.459, 24.131], [4.71, 4.166, 23.758], [9.962, 3.018, 24.184], [2.958, 1.583, 22.653], [3.102, 8.054, 16.687], [6.461, 8.269, 24.181], [8.211, 4.166, 23.756], [2.961, 5.461, 24.138], [3.233, 2.194, 15.056], [0.777, 8.865, 14.944], [2.012, 4.251, 14.46], [6.5, 1.284, 20.525], [1.787, 10.131, 16.428], [4.733, 6.403, 18.541], [1.458, 1.536, 14.931], [4.583, 7.674, 15.558], [5.864, 1.21, 13.676], [6.138, 7.653, 16.638], [7.702, 5.402, 15.387], [2.946, 3.086, 16.698], [1.243, 4.918, 16.608], [10.219, 2.966, 14.297], [1.171, 8.905, 18.378], [4.389, 5.828, 15.595], [10.252, 5.362, 14.676], [2.99, 6.54, 20.533], [10.01, 9.264, 20.243], [9.037, 6.662, 15.214], [6.161, 5.068, 16.91], [6.794, 1.094, 15.418]]}, "notes_on_the_results": {"known_limit": "Where our DFT code holds a lanthanide's 4f shell in the core, it uses pslibrary's PAW files with an added f projector. That projector was set by agreement with VASP, so a repeat in VASP isn't wholly independent. "}, "run_times": ["melt and quench of 2 cells with the learned potential PET-MAD, 64 runs (166 atoms): 2,149 to 7,914 s each on 4 vCPUs (AMD EPYC, Intel Xeon).", "r²SCAN relaxation in our DFT code, 128 runs (166 atoms): 129 to 959 s each on 16 vCPUs (AMD EPYC, Intel Xeon).", "HSE06 single point in our DFT code, 4 runs (166 atoms): 522 to 1,186 s each on 16 vCPUs (AMD EPYC, Intel Xeon)."]}